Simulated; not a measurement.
{"formula": "Zn2TeSe", "space_group": "I-42d", "property": "band gap under pressure", "method": {"name": "r²SCAN+rVV10, from cells of slightly less and more volume with the shape and atoms relaxed, at 0 K", "program": "dft", "known_error": "In our tests of r²SCAN on nine mostly stiff crystals without moments, the gap's dE/d ln V was on average 1.0 eV from the measured one and its dE/dP 7 meV per GPa, though a soft crystal's error per GPa can be many times that."}, "notes": ["The slopes leave out spin–orbit coupling, which can change them.", "The remaining notes are on the crystal's structure and ground state.", "The gap in r²SCAN+rVV10 is typically 20 to 30% too narrow, by our tests.", "With spin–orbit coupling a gap in r²SCAN+rVV10 is usually too narrow, so it needn't be nearer the real one than the gap without."], "caution": "The crystal's structure or ground state is in some doubt; see the notes after the results.", "values": {"gap_slope_with_pressure_meV_per_GPa": 78.6, "gap_slope_with_log_volume_eV": -4.67, "least_direct_gap_slope_with_log_volume_eV": -4.67, "hydrostatic_bulk_modulus_GPa": 59.5}, "measured": ["Measured on ZnSe0.5Te0.5 (alloy, F-43m): pressure slope of the gap 76 meV/GPa."], "structure": {"cell": {"a": 5.861, "c": 11.712}, "sites": [["Zn", "8d", 0.274, 0.25, 0.125], ["Te", "4a", 0, 0, 0], ["Se", "4b", 0, 0, 0.5]], "relaxed_in": "r²SCAN+rVV10", "starting_structure": "a calculated one from the Alexandria database"}, "ground_state": {"method": "r²SCAN+rVV10", "program": "dft", "energy_above_hull_meV_per_atom": 14, "band_gap_eV": 1.77, "band_gap_with_spin_orbit_eV": 1.58, "magnetic_order": "none"}, "notes_on_the_results": {"notes": ["With 2% less and more volume (steps of 0.02 in ln V), and the shape and atoms relaxed, the pressure changes by +1.24 and −1.14 GPa, which is a bulk modulus of 59.5 GPa. Each 1% of volume changes a by 0.34% and c by 0.32%.", "The r²SCAN+rVV10 gap changes by +94 meV when squeezed and by −93 meV when stretched, so dE/d ln V is −4.67 eV and dE/dP is 78.6 meV per GPa.", "The gap stays direct, so the least direct gap has nearly the same slope.", "The remaining notes are on the crystal's structure and ground state.", "Learned potentials relaxed some other structures of this formula and put them higher, and DFT didn't calculate them, so one may still be lower."]}, "run_times": {"this_property": ["r²SCAN+rVV10 relaxation in a fixed cell, 5 runs (8 atoms, 200 k-points): from 5 s to 8 s (both of those: 1 step) on 16 vCPUs (Intel Xeon), summing to 34 s.", "r²SCAN+rVV10 single point with band energies, 3 runs (8 atoms, 75 k-points, bands at 37 k-points): 18 to 36 s each on 4 vCPUs (Intel Xeon), summing to 73 s.", "Together these used 14 vCPU-minutes."]}}